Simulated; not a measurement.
{"film": "RuSi", "face": "CsCl-type RuSi(110)", "precursor": "RuO4", "co_reactants": ["SiHCl3", "H2"], "about": "A calculated cycle of thermal atomic layer deposition (ALD), in growth on one face of the film itself, so it says nothing of nucleation on another material. Its values are calculated, and use a measurement only where they say so. The precursor and the process may never have been tried, and volatility wasn't calculated. * marks an adsorbed species, (g) a gas and (s) a solid. Formulas show which atoms are joined, and no multiple bonds.", "caveat": "In rev-vdW-DF2's tests of this slab with Cl, CO and an adatom, a finer k-mesh than the energies' moved an energy of adsorption by up to 0.03 eV (1.5%), a wider cell (where the site was the same) by 0.02 eV (1.1%), and more held layers by 0.04 eV (2.2%), where the percentages are of those energies' mean size. The film is taken to be this form of the crystal, though it may grow in another, or be amorphous.", "conditions": "RuO4 at 10 Pa for 2 s, then SiHCl3 at 100 Pa for 10 s, then H2 at 100 Pa for 10 s, each followed by 5 s in vacuum.", "method": {"slab": "The slab was cut from the crystal at rev-vdW-DF2's lattice (a = 2.931 Å), and is 6.3 Å thick, with its lowest 50% of atoms held and Ru and Si outermost. In rev-vdW-DF2 it had the lowest surface energy of 8 endings of 5 low-index faces that aren't polar, each in its smallest cell, at chemical potentials midway between those of the film's equilibria with its two neighbouring solids.", "dft": "Plane-wave PAW DFT in our DFT code. Each adsorbed fragment and each step was calculated alone on a slab about 11 to 14 Å wide. Learned potentials proposed poses and paths, and rev-vdW-DF2 gave the structures and the adsorbates' harmonic vibrations. r²SCAN+rVV10, optB88-vdW and RPBE are single points on those. optB88-vdW is close kin to rev-vdW-DF2, so their agreement shows little. RPBE has no dispersion, and can leave a molecule unbound on those structures, which acts as a false barrier to its landing, so its kinetics means little for bulky precursors.", "network": "The steps were listed by rule: the loss of each ligand, the scissions of small fragments, chosen transfers of H and of ligands, and the ways to volatile products. A step outside that list may be faster. A metal complex or silane that any of our cycles doses is taken only in the pose in which it lands, even where a step makes it on the face. Some have a form that is lower by 0.2 to about 2 eV, so such a step can be far too slow.", "rates": "Harmonic transition-state theory, on the adsorbates' own modes less a saddle's lowest, with those under 50 cm⁻¹ raised to that, and ideal gases with their full entropy. There's no tunnelling, and equivalent paths count once. Diffusion and a molecule's landing in its adsorbed state are assumed to have no barrier. An atom joins or leaves a solid, with no barrier, as a bare adatom. On a flat face a lone one usually lies well above the solid, so the last ligand may leave more easily at a real step or island. A metal atom can also do so with one of the face's O, as at a kink, and in a further run with one halogen. Either can give etching, which may or may not be real. Where DFT's layers of a compound film's own elements, or of Al or Zn, gather into islands, atoms also pass straight between those and the solids, which can speed etching as well as growth, though a step's values are a lone adatom's. Other atoms first have to leave theirs.", "simulation": "Our own mean-field rate equations, with 15 sites a nm² and nothing fitted to measurements, ran from the clean face for up to 100 cycles. Residues can go on building up for thousands, so even a growth that isn't marked as still changing may later fall, or stop. By-products never return, one with a metal, Si or B but no C or H leaves no faster than its vapour pressure in that functional allows (where it isn't also a reactant, and the calculated solids and 100 Pa of O2 can make it up; RPBE's is often many powers of ten above the others', and can give false etching), and the face keeps its structure. In a cycle, residues stay on top and block the face, and a solid that their chemical potentials favour is only noted. The precursor was also run by itself, on the steps that all its cycles on this face share, and once more with its metal's carbides, nitrides, oxides and phosphides free to grow and one atomic layer of the film within reach. Any carbon of its own can also become graphite, with no barrier, in a third such run, and in no other. In those three its own O, and its N except on a nitride, are crowded as its other fragments are. No other solid has a surface of its own, so the model can miss the growth of an oxide that ends a real window. The cycles ended sooner only where they repeated exactly, or were very slow to integrate. Any others are marked as still changing if their deposit varied by over 5% plus 0.005 atoms a nm² in the last 30, unless they swing. A swing's mean can depend on the time steps. The metal and each calculated compound of the film's two elements can grow, with no barrier to nucleation or to mixing, though a bare metal atom reaches a compound only through its pure solid, and one atomic layer of the earlier film can react in each cycle, or in the whole of a reactant's run by itself. Many windows rest on that depth. Si or B that nothing takes up stays adsorbed, so its dose limits itself by assumption. Bare foreign adatoms that are under 1e-20 a site name no solid, unless the face also holds islands of them, or bare carbon chains. A gas whose solids weren't calculated is assumed to have another halide's vapour pressure: RuCl3 takes RuI3's. In rev-vdW-DF2 at 300 °C, 37 pairs of one metal's like chlorides, bromides and iodides, of which at least one was under 100 Pa, differed by a mean 0.8 powers of ten (6% of the free energy of vaporisation), and Mo's and Rh's fluorides by up to 4.", "crowding": "A fragment's binding weakens as in DFT's layers of it, or of one with the same two or more atoms other than H, and steeply beyond the densest, which a small cell can make too sharp for a large ligand. Any other, and NH3, is raised by the layer's spreading pressure times its van der Waals footprint, and if it's volatile by at most its binding. Any attraction in DFT's layers is left out, unless single atoms gather into islands. A gas with a calculated vapour pressure counts as volatile above 1e-4 Pa, a sharp switch that can itself start or stop the growth. Only this cycle's own layers lend their curves, so another cycle on this face may crowd the same fragment differently. A molecule that may lie on top of the layer takes almost no room, so one that evaporates slowly can pile up past a layer. A metal complex's saddle is raised as its reactants are, and any other by the mean of its two sides. There are no hydrogen bonds between unlike species, so NH3 and H2O are hindered too much. In 5678 of our rev-vdW-DF2 calculations of a fragment or a saddle in a layer of another, made after this rule was chosen, the mean rise was 0.52 eV, and 0.80 eV by this rule, whose mean error was 0.50 eV (77% of the rises' mean size). 40% of those layers were of O, CO, Cl or F, and 75% on pure metals. A full layer can jam, since a step's products need their whole size in it, which can give a false lack of growth. Growth can be very sensitive to those sizes: making one residue 7% smaller cut one cycle's a hundredfold, and giving fragments that differ only in H their own sizes, in place of one, moved some onsets by over 200 K, in several functionals alike. The model also assumes that H crowds only H, that bare metal atoms crowd only each other, that a co-reactant's own O, N, halogen, Si, B, Al or Zn species crowd only each other (but for O beside a halide or oxide precursor), and that all the rest crowd each other. In DFT's layers those groups do crowd each other. The assumption stands in for a real layer's defects and for reactions on top of it, so the groups' amounts can add up to more than a real face holds. One further run has a single group."}, "checks_against_measurements": ["This model missed our pass mark against published processes (70% of each outcome right, and temperatures within 50 K, better than guessing their median and 75% in order). So did an earlier version, whose cases guided its changes. It ran at its own doses, on flat faces, and is fitted to no case, but wasn't built blind to any. Growth counted, self-limited or not, at any temperature that the paper tried, unless one foreign solid stayed favoured. The figures are rev-vdW-DF2's. Its new cases are too few for a pass. Of 6 processes that grew the metal, it grew it in 3, but all of those are just old cases with one more dose. In 6 that grew an oxide or a nitride, it grew no metal, but nothing else either. For 7 precursors, its temperatures of decomposition were a mean 219 K from the published ones (42% of the absolute temperature; +162 K with its sign), or 120 K (23%; +40 K) if their carbon can become graphite, against 85 K for guessing their median. Many of the published ones are only upper bounds, and one is disputed. On the old cases, which are no test of the changes, it grew the metal in 19 of the 24 that did (RPBE in 4, and rev-vdW-DF2 in 2 if every adsorbate crowds every other), and wrongly in 3 of the 11 that didn't. It was off by 78 K (16%; +58 K) in 18 lowest reported temperatures of growth, against 47 K for guessing, and by 267 K (50%; +255 K) in 8 of decomposition, or 126 K (24%; +37 K) with graphite, against 86 K. Temperatures outside 50 to 650 °C count as those ends, and without graphite 9 of the 15 precursors didn't decompose below 650 °C. Most of the processes that grew the metal burn the ligands of Ru, Rh or Ir, and none confirms the model's growth from a chloride, or of a silicide or an aluminide.", "Against the tabulated enthalpies of 26 whole reactions of 12 precursors (halides, carbonyls and RuO₄), for each molecule of precursor, the mean absolute error was 1.57 eV (47% of the mean size) in rev-vdW-DF2, 1.59 (47%) in r²SCAN+rVV10, 1.94 (57%) in optB88-vdW and 1.76 (52%) in RPBE. Every one was too far uphill in every method, so the methods' spread doesn't show this error. VASP repeated three of them in all but RPBE, and was a further 0.05 to 0.36 eV uphill (2% to 13% of the error). In rev-vdW-DF2, 93 differences between them of over 0.3 eV (5.1 on average) were 15% off, and 95% had the right sign. So rev-vdW-DF2 missed our pass mark (0.5 eV and 15%). For 3 that burn two precursors' ligands, the mean absolute error was 5.53 eV (8.9% of the mean size) in rev-vdW-DF2, 4.46 (7.1%) in r²SCAN+rVV10, 5.67 (9.1%) in optB88-vdW and 4.88 (7.8%) in RPBE. So rev-vdW-DF2 missed our pass mark (the same).", "Against 15 barriers of small molecules on Ru, Rh, Ir and NiAl, derived from measurements (three are those of functionals that match molecular beams, one of them RPBE), the mean absolute error was 0.41 eV (46% of the mean size) in rev-vdW-DF2, 0.50 (55%) in r²SCAN+rVV10, 0.35 (39%) in optB88-vdW and 0.16 (18%) in RPBE. On average rev-vdW-DF2 put the 7 from the gas 0.56 eV (77%) too low, the 5 splittings on the surface 0.29 eV (31%) too low and the 3 recombinations 0.28 eV (22%) too high. In rev-vdW-DF2, 29 differences between them of over 0.2 eV (0.87 on average) were 58% off, and 86% had the right sign. So rev-vdW-DF2 missed our pass mark (0.2 eV and 25%, with differences under 50% off and 85% right in sign). RPBE met it. Trends between faces are barely tested. No measured case had a halogen, a precursor or a large ligand, or was on Mo or a silicide.", "Against 9 binding energies of H, O and small molecules on Ru, Rh and Ir, derived from measurements, the mean absolute error was 0.33 eV (29% of the mean size) in rev-vdW-DF2, 0.49 (43%) in r²SCAN+rVV10, 0.33 (29%) in optB88-vdW and 0.29 (25%) in RPBE. In rev-vdW-DF2, all of them were too strong. RPBE's error is mostly that of NH₃ and two alkanes, which it binds too weakly or not at all. In rev-vdW-DF2, 7 differences between them of over 0.2 eV (0.61 on average) were 25% off, and 100% had the right sign. So rev-vdW-DF2 missed our pass mark (0.2 eV and 25%, with differences under 50% off and 85% right in sign). Trends between faces are barely tested. No measured case had a halogen, a precursor or a large ligand, or was on Mo or a compound."], "this_network": {"fragments": 43, "steps": {"with a saddle": 53, "with no saddle on their lowest proposed path": 2, "with an estimated top": 1, "dropped, since a fragment of theirs falls apart by itself": 1, "left out for want of a value": 4}, "layers": 9, "species_left_out_for_want_of_a_value": ["RuO3*"], "left_out": ["RuO3(OH)* → RuO3* + OH*", "RuO3(OH)* + H* → RuO3* + H2O*", "RuO3* → RuO2* + O*", "RuO4* → RuO3* + O*"]}, "how_steps_are_given": "Each functional's list is the reaction energy and the barrier (electronic, in eV), and log10 of the rate constant per second at 200, 300 and 400 °C. All are for the bare face, and count from reactants that lie apart, so crowding changes them. A rate is the constant times each reactant's coverage, and a landing's is for one site at its dose's pressure. The bonds and the prefactor are rev-vdW-DF2's, and the prefactor goes with the electronic barrier at 300 °C. The lists of fastest steps rank only scissions, chosen transfers and desorption, and not additions or most other reverse steps, which may be faster.", "cycle": {"no_result": "The steps that have a value don't close into a cycle that gives only the film and gases."}, "competing_reactions": {"fastest_steps_of_each_reactant_and_ligand": {"RuO4*": [{"step": "RuO4* → RuO4(g)", "rev-vdW-DF2": [4.74, 4.74, -32.5, -23.8, -17.7], "r²SCAN+rVV10": [5.44, 5.44, -39.9, -29.9, -22.9], "optB88-vdW": [5.25, 5.25, -37.9, -28.3, -21.6], "RPBE": [3.15, 3.15, -15.5, -9.8, -5.8], "log10_prefactor": 17.9}], "SiHCl3*": [{"step": "SiHCl3* → SiHCl3(g)", "rev-vdW-DF2": [0.39, 0.39, 12.4, 13.0, 13.1], "r²SCAN+rVV10": [0.52, 0.52, 11.0, 11.8, 12.3], "optB88-vdW": [0.43, 0.43, 12.1, 12.7, 13.0], "RPBE": [-0.53, 0.0, 13.0, 13.1, 13.1], "log10_prefactor": 16.4}, {"step": "SiHCl3* → SiCl3* + H*", "note": "Its top isn't a converged saddle, but is held where a learned potential's was.", "rev-vdW-DF2": [-1.3, 0.03, 11.9, 11.9, 12.0], "r²SCAN+rVV10": [-1.28, 0.07, 11.5, 11.6, 11.7], "optB88-vdW": [-1.22, 0.0, 12.2, 12.2, 12.2], "RPBE": [-1.13, 0.0, 13.0, 13.1, 13.1], "log10_prefactor": 12.2}, {"step": "SiHCl3* → SiHCl2* + Cl*", "note": "Its top is the highest of several saddles.", "rev-vdW-DF2": [-1.06, 0.62, 5.7, 6.9, 7.7], "r²SCAN+rVV10": [-1.02, 0.69, 5.0, 6.3, 7.2], "optB88-vdW": [-0.92, 0.66, 5.3, 6.5, 7.4], "RPBE": [-0.87, 0.96, 2.1, 3.9, 5.1], "bonds_at_the_saddle": "Cl–Si 2.15 Å", "log10_prefactor": 12.3}], "H2*": [{"step": "H2* → 2 H*", "rev-vdW-DF2": [-0.1, 0.09, 12.7, 12.8, 12.8], "r²SCAN+rVV10": [-0.07, 0.09, 12.7, 12.8, 12.8], "optB88-vdW": [-0.12, 0.12, 12.4, 12.5, 12.6], "RPBE": [-0.05, 0.1, 12.6, 12.7, 12.8], "bonds_at_the_saddle": "H–H 1.32 Å", "log10_prefactor": 13.6}, {"step": "H2* → H2(g)", "rev-vdW-DF2": [0.35, 0.35, 11.5, 12.1, 12.4], "r²SCAN+rVV10": [0.48, 0.48, 10.1, 10.9, 11.4], "optB88-vdW": [0.26, 0.26, 12.5, 12.8, 13.1], "RPBE": [0.13, 0.13, 13.0, 13.1, 13.1], "log10_prefactor": 15.1}, {"step": "H2* + O* → OH* + H*", "rev-vdW-DF2": [-0.05, 0.77, 4.9, 6.3, 7.2], "r²SCAN+rVV10": [0.1, 0.88, 3.7, 5.3, 6.4], "optB88-vdW": [-0.19, 0.76, 5.0, 6.3, 7.3], "RPBE": [-0.36, 0.73, 5.3, 6.6, 7.5], "bonds_at_the_saddle": "H–H 0.96 Å, H–O 1.41 Å", "log10_prefactor": 13.0}]}, "by_thermodynamics": {"about": "Each reactant's most favourable overall reaction by itself or with the film, whatever its rate, among the calculated solids and this network's gases, by rev-vdW-DF2's free energy at 300 °C.", "RuO4": {"reaction": "2 RuSi(s) + RuO4(g) → 2 SiO2(s) + 3 Ru(s)", "electronic energy, and free energy at 200, 300 and 400 °C with each gas at 1 bar, in eV": {"rev-vdW-DF2": [-11.73, -10.51, -10.29, -10.06], "r²SCAN+rVV10": [-12.92, -11.7, -11.47, -11.25], "optB88-vdW": [-12.42, -11.2, -10.97, -10.75], "RPBE": [-9.77, -8.55, -8.32, -8.1]}, "agreement": "The functionals agree on the sign at 300 °C, where they differ by up to 3.15 eV, or 31% of its mean size."}, "SiHCl3": {"reaction": "1/2 RuSi(s) + SiHCl3(g) → 1/4 Ru2Si3(s) + 3/4 SiCl4(g) + 1/2 H2(g)", "electronic energy, and free energy at 200, 300 and 400 °C with each gas at 1 bar, in eV": {"rev-vdW-DF2": [-0.15, -0.22, -0.23, -0.24], "r²SCAN+rVV10": [-0.12, -0.19, -0.2, -0.21], "optB88-vdW": [-0.15, -0.21, -0.22, -0.23], "RPBE": [-0.06, -0.13, -0.13, -0.14]}, "agreement": "The functionals agree on the sign at 300 °C, where they differ by up to 0.10 eV, or 51% of its mean size."}, "H2": "none"}, "decomposition_in_the_gas": {"method": "Single points in Gaussian bases in our DFT code, on PBE0-D3(BJ) structures, for the single steps that a search with the learned potential OrbMol-v2 found likeliest. Saddles have transition-state theory's rates, and bonds that break without one a ceiling, from rejoining at every collision. The rates are for 10 Pa of the vapour in 100 Pa of N2, and are forward ones alone, so less is lost where the products rejoin. Surfaces, chains and routes of several steps aren't counted, and can be far faster. Against 5 measured rates of silanes' and aluminium alkyls' eliminations at high pressure, the rates were off by a mean factor of 18.1 in ωB97M-V, 19.8 in PBE0-D3(BJ) and 86.0 in r²SCAN-D4. As free-energy barriers, in ωB97M-V, 8 differences between them of over 0.2 eV (0.68 on average) were 29% off, and 100% had the right sign. So ωB97M-V missed our pass mark (tenfold, with differences under 50% off and 85% right in sign). No transition metal's rate was checked, nor the slowing at low pressure. These rates aren't in the simulation.", "RuO4": {"fastest_at_400_°C": "RuO4 → RuO3 + O", "doubts": ["Some of these results are doubtful; see the notes after them."], "log10 of a ceiling on the calculated channels' forward rate per second at 200, 300 and 400 °C": {"ωB97M-V": [-20.2, -14.3, -10.3], "PBE0-D3(BJ)": [-25.2, -18.4, -13.7], "r²SCAN-D4": [-33.4, -25.1, -19.3], "ωB97M(2)": [-27.5, -20.3, -15.3], "CCSD(T)": [-25.0, -18.2, -13.6]}, "notes_on_the_results": {"doubts": ["The total lacks RuO4 → RuO2 + O2, which has no rate but may be faster."]}}, "SiHCl3": {"fastest_at_400_°C": "SiHCl3 → SiCl2 + HCl", "log10 of the calculated channels' forward rate per second at 200, 300 and 400 °C": {"ωB97M-V": [-18.0, -12.5, -8.6], "PBE0-D3(BJ)": [-16.2, -11.0, -7.4], "r²SCAN-D4": [-15.6, -10.5, -7.0], "ωB97M(2)": [-18.8, -13.1, -9.2], "CCSD(T)": [-18.4, -12.8, -8.9]}}, "H2": {"fastest_at_400_°C": "H2 → 2 H", "log10 of a ceiling on the calculated channels' forward rate per second at 200, 300 and 400 °C": {"ωB97M-V": [-39.8, -31.6, -25.8], "PBE0-D3(BJ)": [-38.0, -30.1, -24.5], "r²SCAN-D4": [-39.4, -31.3, -25.6], "ωB97M(2)": [-39.8, -31.6, -25.8], "CCSD(T)": [-40.2, -31.9, -26.1]}}}}, "simulated_growth": {"no_result": "Whether it grows is unknown, since a step or a species that a cycle may need has no value."}}